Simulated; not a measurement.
{"formula": "CrAgAl2", "space_group": "P4/mmm", "property": "Bader charges", "method": {"name": "r²SCAN, with Bader's analysis of the density", "program": "our DFT code", "known_error": "In our tests on over 100 crystals, our DFT code's and VASP's mean charges of an element differed by 0.01 e in the median, and by about 0.3 e at most, in perchlorates, where our DFT code's match a calculation with all the electrons."}, "notes": ["A Bader charge is not an oxidation state: in a salt it's usually smaller, and in an alloy it also counts how the atoms share the space.", "Our own script averages the atoms' charges, and gives any maximum of the density on a bond between two like atoms of a non-metal or metalloid to those atoms.", "Electrons between the atoms, as in an electride, count as an atom's unless the density has a maximum there.", "The remaining notes are on the crystal's structure and ground state.", "r²SCAN puts the magnetic metals Cr, Fe and Co too low in energy beside many of their compounds, so one that has been made can seem unstable, most of all where that element is among its competing phases.", "r²SCAN can give a metal moments that are too large, or that the real one lacks, and can choose the wrong order."], "structure": {"cell": {"a": 2.929, "c": 7.034}, "sites": [["Cr", "1a", 0, 0, 0], ["Ag", "1b", 0, 0, 0.5], ["Al", "2h", 0.5, 0.5, 0.2256]], "relaxed_in": "r²SCAN", "starting_structure": "a calculated one from the Alexandria database"}, "values": {"mean_charges_e": {"Cr": -0.46, "Ag": -0.82, "Al": 0.64}, "mean_basin_volumes_Å3": {"Cr": 15.6, "Ag": 20.5, "Al": 12.1}}, "ground_state": {"method": "r²SCAN", "program": "our DFT code", "energy_above_hull_meV_per_atom": 84, "magnetic_order": "antiferromagnetic"}, "run_times": {"this_property": ["Our DFT code, r²SCAN single point with Bader charges (8 atoms, 1,728 k-points, spin-polarised): 17 s on 16 vCPUs (AMD EPYC)."]}}